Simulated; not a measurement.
{"formula": "Mg2AsN3", "space_group": "Cmc2_1", "property": "point defect", "of": {"defect": "Si on As's site"}, "method": {"name": "HSE06 supercell at one k-point, with the atoms held where r²SCAN left them after a search in PBEsol, and corrected for its size", "program": "VASP 6.6.1, with our DFT code for the band gap and the permittivities, and pydefect 0.10.1 for the correction", "known_error": "Only two deep acceptors' levels were checked, which were 0.06 and 0.13 eV deeper than measured; it binds localised holes less deeply than our study in r²SCAN, by up to 2 eV in the widest gaps."}, "notes": ["Charges from +1 to −1 were calculated, in a supercell of 72 atoms whose images lie 9.9 Å apart. There, at one mean-value k-point, away from Γ, VASP relaxed ten defect structures with PBEsol, and then, with r²SCAN, the best at each charge that the defect held. A relaxation stops, often at its first step in the second functional, once it is predicted to gain under 4 meV more in the first or 8 meV in the second, and that gain is counted. One that runs out of steps may have up to 50 meV left. The size correction (after Kumagai and Oba) uses a static permittivity of 7.6 to 10.5 by axis.", "Only the nearest neighbours are listed, so longer bonds may be left out.", "The remaining notes are on the crystal's structure and ground state.", "The gap in r²SCAN is typically 20 to 30% too narrow, by our tests."], "caution": "Some of these results are doubtful; see the notes after them.", "structure": {"cell": {"a": 9.93, "b": 5.745, "c": 5.036}, "sites": [["Mg", "8b", 0.1661, 0.163, 0], ["As", "4a", 0, 0.3334, 0.5005], ["N", "4a", 0, 0.3675, 0.8674], ["N", "8b", 0.1494, 0.1884, 0.4138]], "relaxed_in": "r²SCAN", "starting_structure": "a calculated one, made by putting other elements into a structure from the Materials Project or the Crystallography Open Database and relaxing it with the learned potential PET-OMat"}, "values": {"host_band_gap_eV": 4.1, "stable_charges": [0, -1], "further_charges_may_be_stable": true, "transition_levels": [{"charges": "0/-1", "above_valence_band_eV": 0.88, "below_conduction_band_eV": 3.23}]}, "ground_state": {"method": "r²SCAN", "program": "our DFT code", "energy_above_hull_meV_per_atom": 0, "magnetic_order": "none"}, "notes_on_the_results": {"notes": ["VASP then ran HSE06 on three of the defect's structures and on the perfect cell, with the atoms held. Those are the states that were stable in r²SCAN or might become so, and the hybrid hasn't tested any other charge. The valence-band top is the perfect cell's highest level, moved by r²SCAN's step from its k-point to the true top, and the gap of 4.1 eV is HSE06's by our DFT code.", "As the Fermi level rises through the gap, the defect's charge goes from 0 to −1. (0/−1) lies 0.88 eV above the valence-band top and 3.23 eV below the conduction-band bottom. No positive state was found to be stable in the gap (but no starting structure put a second hole into the first one's distortion).", "Counting from the valence-band top, the study from r²SCAN's energies, in the same gap, has (0/−1) at 1.20 eV. That study's energy at a charge of 0 isn't plain r²SCAN's, whose self-interaction tends to spread a carrier. The trapped hole's energy is taken from its orbital, as calculated in the same structure without that carrier.", "At a charge of −1, it has 4 N at 1.71 to 1.80 Å, where As had 4 N at 1.76 to 1.86 Å. At a charge of 0, with one unpaired electron and 77% of the atoms' spin on two N, it has 4 N at 1.72 to 1.77 Å, where As had 4 N at 1.76 to 1.86 Å.", "With self-interaction taken out, the study in r²SCAN traps a hole 1.20 eV from the valence-band top, at a charge of 0. Methods can differ by half an eV or more on such a carrier, even on one structure.", "HSE06 often makes so wide a gap too narrow, by a few tenths of an eV or, in the widest, by over 2 eV, so levels may lie further from one edge or both than is given, and one just inside the true gap may be missed."]}, "run_times": {"this_property": ["Our DFT code, r²SCAN single point (12 atoms, 72 k-points): 6 s on 4 vCPUs (Intel Xeon 6975P-C).", "Our DFT code, HSE06 single point with band energies (12 atoms, 36 k-points, bands at 3 k-points): 38 s on 16 vCPUs (Intel Xeon).", "Our DFT code, r²SCAN single point with band energies (12 atoms, 126 k-points, bands at 4 k-points): 8 s on 4 vCPUs (AMD EPYC 9R14).", "Our DFT code, r²SCAN DFPT Γ-point phonons, permittivity and Born charges with their ground state (12 atoms, 72 k-points, further k-points of its own for the field's response): 28 s on 16 vCPUs (AMD EPYC).", "pydefect, finite-size charge corrections, 16 runs: 2 to 4 s each on 4 vCPUs, summing to 39 s.", "Its runs, timed or not, include those on the perfect crystal, and the semilocal search for the defect's structures."]}}